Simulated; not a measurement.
{"formula": "LaAl2", "space_group": "Fd-3m", "property": "a first look at the mean thermal expansion and, from orthorhombic up, each axis's", "method": {"name": "quasi-harmonic phonons in a learned potential, starting from the crystal as relaxed in r²SCAN", "program": "the learned potential PET-OMat", "settings": {"potential": "PET-OMat"}, "run_in": "PET-OMat", "by_quantity": ["bulk modulus: PET-OMat, Reuss's bound at 300 K, on a structure that the potential relaxed and DFT didn't", "Grüneisen parameter, linear thermal expansion: PET-OMat, quasi-harmonic to first order, on a structure that the potential relaxed and DFT didn't, at 300 K", "heat capacity: PET-OMat, quasi-harmonic to first order, at constant pressure, on a structure that the potential relaxed and DFT didn't, at 300 K", "mean linear thermal expansion: PET-OMat, quasi-harmonic to first order, on a structure that the potential relaxed and DFT didn't"], "in_general": "The potential, not DFT, relaxes the crystal, whose phonons are calculated with it pulled and pushed. Grüneisen's relation gives the expansion, at the volume of 0 K. A potential's phonons can change erratically with strain. Which axis expands most is often wrong. The potential gives the forces and stresses. Our own scripts relax the crystal and take its compliance and force constants by finite differences, phonopy interpolates those, and the scripts sum over the modes.", "caveats": ["This first-order formula was chosen here over the full quasi-harmonic one because it matched measured expansions better, and this crystal may have been among those compared."]}, "notes": ["Thermal expansion, quasi-harmonic to first order, in the learned potential PET-OMat, which learned PBE. The potential itself relaxed the crystal, to 22.58 Å³ per atom, and every value here is for that structure, which DFT didn't relax. The phonons are on a dense mesh, with the crystal pulled and pushed a little. It leaves out electrons, spins, defects, melting and other changes of phase, and any anharmonicity beyond the modes' shift with strain."], "values": {"mean_linear_thermal_expansion_at_300_K_by_a_learned_potential_in_10⁻⁶/K": 13.1, "mean_linear_thermal_expansion_from_300_to_1000_K_by_a_learned_potential_in_10⁻⁶/K": 13.8, "mean_Grüneisen_parameter_at_300_K_by_a_learned_potential": 1.42, "thermal_pressure_coefficient_at_300_K_by_a_learned_potential_in_MPa/K": 2.43, "Reuss_bulk_modulus_at_300_K_by_a_learned_potential_in_GPa": "60.0 (and 62.7 at 0 K without vibrations)", "heat_capacity_at_constant_pressure_at_300_K_by_a_learned_potential_in_J/(K·mol_of_atoms)": 23.8, "thermal_expansion_along_a_at_300_K_by_a_learned_potential_in_10⁻⁶/K": 13.1, "thermal_expansion_along_b_at_300_K_by_a_learned_potential_in_10⁻⁶/K": 13.1, "thermal_expansion_along_c_at_300_K_by_a_learned_potential_in_10⁻⁶/K": 13.1}, "structure": {"origin_choice": 2, "cell": {"a": 8.134}, "sites": [["La", "8a", 0.125, 0.125, 0.125], ["Al", "16d", 0.5, 0.5, 0.5]], "relaxed_in": "r²SCAN", "starting_structure": "a calculated one from the Materials Project"}, "notes_on_the_results": {"notes": ["At 300 K the mean linear coefficient is 13.1 × 10⁻⁶/K. The mean coefficient is 8.1 at 100 K, 12.1 at 200 K, 13.5 at 400 K, 13.7 at 500 K, 13.9 at 700 K, 14.0 at 1000 K and 14.0 at 1300 K, and averages 13.8 from 300 to 1000 K. The modes and the stiffness are kept as at 0 K, so a real crystal's coefficient usually rises further when hot.", "At 300 K the coefficient is the mean Grüneisen parameter, 1.42, times the heat capacity, 1.71 J/(K cm³), over three times the bulk modulus, 61.6 GPa by Reuss's bound, all at the volume that zero-point motion gives at 0 K. The first two multiply to the thermal pressure coefficient, by which the pressure rises at fixed volume: 2.43 MPa/K.", "The lowest third of the modes, at 87 cm⁻¹ on average and with 93% of their kinetic energy on La, have a Grüneisen parameter of 0.99, and add 3.2 × 10⁻⁶/K to the mean coefficient. For the middle third (187 cm⁻¹, 95% on Al) those are 1.50 and 4.6, and for the highest (237 cm⁻¹, 98% on Al) 1.80 and 5.3.", "Zero-point motion changes the static crystal's volume by +0.56%, and warming to 300 K by a further +0.80%. That takes the bulk modulus from the static crystal's 62.7 GPa to 60.0. The heat capacity at 300 K is 23.4 J/(K·mol of atoms) at constant volume, and 23.8 at constant pressure."]}, "run_times": {"this_calculation": ["The learned potential PET-OMat, relaxation (6 atoms): 9 s on 4 vCPUs (Intel Xeon).", "The learned potential PET-OMat, relaxation, and quasi-harmonic phonons in supercells (6-atom unit cell): 33 s on 4 vCPUs (Intel Xeon).", "Together these used 2.8 vCPU-minutes."]}}